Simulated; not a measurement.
{"formula": "TiRu4Al3", "space_group": "I4/mmm", "property": "surface energy and work function", "of": {"face": "(0 0 1)", "terminations": ["2 Al, with 2 Ru at 1.47 Å beneath it as cut", "2 Ru, with TiAl at 1.53 Å beneath it as cut"]}, "method": {"name": "r²SCAN on a slab", "program": "dft", "known_error": "In our r²SCAN tests, work functions were 0.2 eV too low on average and up to 0.7 (37 faces of 16 crystals), and five elements' mean surface energies within 21% of measurement; compounds' are untested."}, "notes": ["The surface stress is rough: in our test on one face of a metal, it went from 0.8 to 1.9 N/m with the mesh and the thickness.", "The cut breaks 44.2 Ru–Al (2.58 to 2.59 Å), 11.0 Ru–Ru (2.93 Å), 5.5 Al–Al (2.99 Å) and 5.5 Ti–Al (3.00 Å) bonds per nm², for the two new faces together.", "The slab's two sides differ, so its energy and stress are their means, and any pair of numbers is in the order of the terminations.", "The slab is bare and stoichiometric. A learned potential (PET-OMat) chose its cut and starting positions, from which r²SCAN relaxed it, with its middle held. A reconstruction may have been missed, and no other thickness was tried."], "structure": {"cell": {"a": 4.256, "c": 11.974}, "sites": [["Ti", "2a", 0, 0, 0], ["Ru", "8g", 0, 0.5, 0.1275], ["Al", "2b", 0, 0, 0.5], ["Al", "4e", 0, 0, 0.2505]], "relaxed_in": "r²SCAN", "starting_structure": "a calculated one from the Alexandria database", "slab": {"atoms": 24, "thickness_A": 18.0, "surface_cell": {"a": 4.26, "b": 4.26, "gamma": 90.0}}}, "values": {"mean_surface_energy_J_per_m2": 2.72, "work_function_eV": [3.3, 4.08], "mean_tensile_surface_stress_averaged_over_directions_N_per_m": 0.9, "outer_atoms_move_out_from_slab_middle_A": [{"Al": -0.19}, {"Ru": -0.14}]}, "ground_state": {"method": "r²SCAN", "program": "dft", "energy_above_hull_meV_per_atom": 0, "magnetic_order": "none"}, "run_times": {"this_property": ["The learned potential PET-OMat, first guess at the structure, which DFT may not use (8 atoms): 11 s on 4 vCPUs (AMD EPYC).", "The learned potential PET-OMat, screening and relaxations of candidate slabs, 4 runs (at most 112 atoms): from 27 s (1 face) to 2.3 min (14 faces) on 16 vCPUs, summing to 4.1 min.", "r²SCAN relaxation in a fixed cell (40 atoms, 36 k-points, cell with vacuum, 5 steps): 87 s on 4 vCPUs (Intel Xeon 6975P-C).", "r²SCAN relaxation in a fixed cell, 4 runs (cell with vacuum): from 19 s (24 atoms, 81 k-points, 4 steps) to 1.7 min (48 atoms, 30 k-points, 6 steps) on 16 vCPUs (AMD EPYC), summing to 3.5 min.", "r²SCAN single point, 9 runs: from 18 s (24 atoms, 169 k-points, cell with vacuum) to 2.3 min (48 atoms, 63 k-points, cell with vacuum) on 16 vCPUs, summing to 6.6 min.", "r²SCAN single point (8 atoms, 1,859 k-points): 45 s on 4 vCPUs (Intel Xeon).", "Together these used 4.0 vCPU-hours.", "These runs were for 5 cuts of its faces together."]}}